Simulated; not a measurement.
{"molecule": "W(O)Me", "what": "How methyloxotungsten ionises, takes up an electron and breaks into ions, in the gas", "formula": "CH3OW", "ligands": {"Me": "methyl"}, "about": "Each species is calculated as one molecule in vacuum, in its lowest form found. Molecules are chosen to fill series, and some have never been made.", "series": ["The ions of M(O)Me, in the gas", "The ions of W(O)X, in the gas", "The ions of WOₙMe, in the gas", "The ions of W(O)Meₙ, in the gas", "Ions by the loss of O from M(O)Me, in the gas", "Ions by the loss of O from W(O)X, in the gas", "Ions by the loss of O from W(O)Meₙ, in the gas", "Ions by the loss of Me from M(O)Me, in the gas", "Ions by the loss of X from W(O)X, in the gas", "Ions by the loss of Me from WOₙMe, in the gas"], "method": {"program": "PySCF 2.15.1, with density fitting. Our own code converges most of its orbitals, by direct minimisation, moves the atoms, and does some of its sums in a faster order.", "structures": "Relaxed in ωB97X-D3(BJ) and def2-TZVP (def2-SVP on C and H past 12 atoms), with core potentials beyond Kr, and with diffuse s and p functions for an anion. Differences of its forces gave the harmonic vibrations. Hirshfeld's charges and spins rest on spherical, spin-restricted Hartree–Fock atoms in their ground configurations, with fractional fillings.", "search": "A neutral's shapes, conformers and spins were searched with the learned potential OrbMol-v2, and then with DFT. Each ion was relaxed in its likely spins, first in def2-SVP, from the neutral's structure, from forms that the potential proposed and, with up to 8 atoms, from stretched and bent ones. It's the lowest form that any start reached, even if its bonds changed. Other isomers weren't searched for, and may lie lower.", "energies": "Differences of single points on those structures, with all electrons and scalar relativity (X2C), in x2c-TZVPPall with diffuse s, p and d functions (on H, x2c-TZVPall with a diffuse s). Each electronic state is the lowest found in ωB97X-D3(BJ), and the other methods start from it. Open shells are unrestricted, and so is a singlet where that was found to lower it. The main method is ωB97M-V, whose VV10 term is added after convergence, and B2GP-PLYP is a double hybrid. Each species has the spin that is lowest in ωB97M-V, unless all three other functionals put another lower. PBE0, and r²SCAN more so, tend to spread a hole or an extra electron too widely, which makes such ions too stable. An anion counts only if it holds its electron, in ωB97M-V and at its own structure, since the energy of one that doesn't depends on the basis.", "CCSD(T)": "On BHandHLYP's determinant of the same state, in x2c-QZVPPall with diffuse s to f functions (on H, x2c-TZVPPall with diffuse s and p). The empty orbitals are cut to the natural ones with fillings over about 10⁻⁴, and MP2 adds the rest. The valence is correlated, with the outer core of groups 1 to 12 and the filled d shell of groups 13 and 14. It isn't extrapolated to a complete basis.", "shared_terms": "Every method's value includes the same spin–orbit shift, from two-component X2C with Boettger's screening, in a split-valence basis, with 30% exact and 70% non-collinear Slater exchange, whose spin part is scaled where a transition metal's spin would otherwise change. In tests that scaling itself lowered a state by up to 0.14 eV (2% of an ionisation energy), and which states had it isn't recorded. The shift can also miss much of a degenerate level's lowering, which matters most in small radicals of heavy metals. Adiabatic values and thresholds are for 0 K, with the same unscaled zero-point energies. Vertical ones have none. An affinity is positive where the anion lies below the neutral.", "neutrals_whose_search_was_refined_in_PBE0-D3(BJ)_in_dft": ["WO", "CH3"]}, "checks_against_measurements": ["On 24 measured vertical ionisation energies of transition metals' compounds (d⁰ and d¹⁰ halides and oxides, metallocenes and two carbonyls), ωB97M-V is off by a mean of 0.22 eV (2.3%), which passes the limit of 5% that was set beforehand, as do its trends. It had no case like this one, so this counts as unchecked.", "On 23 measured adiabatic ionisation energies of transition metals' compounds (small oxides, carbonyls, Cp compounds and three monofluorides), ωB97M-V is off by a mean of 0.22 eV (2.9%), which passes the limit of 5% that was set beforehand, as do its trends. It had no case like this one, so this counts as unchecked.", "On 36 measured adiabatic electron affinities of transition metals' compounds (mostly oxides and carbonyls, with only two halides), ωB97M-V is off by a mean of 0.20 eV (9.8%), which passes the limit of 12% that was set beforehand, as do its trends. It had no case like this one, so this counts as unchecked.", "On 14 measured vertical detachment energies (two thirds of them of metal halides' closed-shell anions), ωB97M-V is off by a mean of 0.13 eV (2.7%), but that is too few to judge. It gave no value for 1 more. Its mean signed error is -2.0%, and its largest is 0.22 eV. Its differences between related molecules are 17% off, and 5 of the 5 that are clearly not zero have the right sign. The other methods' mean errors are PBE0-D3(BJ) 11.1% on 14, r²SCAN-D4 15.0% on 14, B2GP-PLYP-D3(BJ) 5.4% on 14, CCSD(T) 1.2% on 14.", "On 16 measured thresholds of dissociative ionisation (of halomethanes, three hydrides and three carbonyls), ωB97M-V is off by a mean of 0.25 eV (2.1%), which passes the limit of 3% that was set beforehand, as do its trends. It had no case like this one, so this counts as unchecked.", "Vertical affinities and the other thresholds have no check of their own."], "check_of_the_search": "120 of these molecules, of up to 25 atoms, were drawn at random and calculated again from other starts, with twice the search. Of 63 main-group ones, 59 kept their ionisation energies and adiabatic affinity within 0.05 eV (about 0.5% of an ionisation energy), and in 1 a value changed by over 0.2 eV or only one search found the ion. Of 57 with a transition metal, 54 kept their ionisation energies and adiabatic affinity within 0.05 eV (about 0.5% of an ionisation energy), and in none a value changed by over 0.2 eV or only one search found the ion.", "check_in_a_second_code": "Psi4 1.11 repeated ωB97M-V's single points for 56 small molecules drawn at random, from its own first guess and with no search for the electronic state. Of 99 adiabatic ionisation energies and affinities, 88 agree within 0.02 eV (about 0.2% of an ionisation energy, or 1% of an affinity), and 9 differ by over 0.1 eV. In 8 of those Psi4's total energies are the higher, as they would be if it stopped in a higher state. The median difference is 0.3 meV. ", "doubts": ["Some of these results are doubtful; see the notes after them."], "ionisation": {"vertical_ionisation_energy": {"eV": {"ωB97M-V": 8.05, "PBE0-D3(BJ)": 8.04, "r²SCAN-D4": 7.98, "B2GP-PLYP-D3(BJ)": 7.86, "CCSD(T)": 7.93}, "agreement": "They agree on its sign, and span 0.19 eV (2% of ωB97M-V's).", "of_which_eV": {"spin–orbit": 0.02}}, "adiabatic_ionisation_energy": {"eV": {"ωB97M-V": 7.57, "PBE0-D3(BJ)": 7.52, "r²SCAN-D4": 7.48, "B2GP-PLYP-D3(BJ)": 7.37, "CCSD(T)": 7.49}, "agreement": "They agree on its sign, and span 0.20 eV (3% of ωB97M-V's).", "of_which_eV": {"zero-point": 0.02, "spin–orbit": 0.0}}, "the_ion's_relaxation_from_the_neutral's_structure_in_ωB97M-V_eV": -0.49, "the_orbital_that_is_emptied_in_ωB97M-V": {"percent_on": {"W 5d": 47, "W 6s": 24, "O 2p": 13, "C 2p": 6, "beyond the free atoms' filled and partly filled shells": 8}, "rms_radius_Å": 1.6, "without_that_electron_it_is_a": "triplet"}}, "attachment": {"vertical_electron_affinity": {"eV": {"ωB97M-V": 1.36, "PBE0-D3(BJ)": 1.16, "r²SCAN-D4": 1.1, "B2GP-PLYP-D3(BJ)": 1.28, "CCSD(T)": 1.37}, "agreement": "They agree on its sign, and span 0.27 eV (20% of ωB97M-V's).", "of_which_eV": {"spin–orbit": 0.05}}, "adiabatic_electron_affinity": {"eV": {"ωB97M-V": 1.4, "PBE0-D3(BJ)": 1.18, "r²SCAN-D4": 1.12, "B2GP-PLYP-D3(BJ)": 1.33, "CCSD(T)": 1.42}, "agreement": "They agree on its sign, and span 0.30 eV (21% of ωB97M-V's).", "of_which_eV": {"zero-point": 0.03, "spin–orbit": 0.04}}, "anion's_vertical_detachment_energy": {"eV": {"ωB97M-V": 1.42, "PBE0-D3(BJ)": 1.2, "r²SCAN-D4": 1.14, "B2GP-PLYP-D3(BJ)": 1.33, "CCSD(T)": 1.41}, "agreement": "They agree on its sign, and span 0.28 eV (20% of ωB97M-V's).", "of_which_eV": {"spin–orbit": 0.05}}, "the_ion's_relaxation_from_the_neutral's_structure_in_ωB97M-V_eV": -0.01, "the_extra_electron's_orbital_in_the_relaxed_anion_in_ωB97M-V": {"percent_on": {"W 6s": 57, "W 5d": 29, "beyond the free atoms' filled and partly filled shells": 9}, "rms_radius_Å": 2.1, "without_that_electron_it_is_a": "quartet"}}, "breaking": {"a_threshold_is": "The least energy that an electron has to bring, for two parts at rest in their lowest forms. An ion can appear later than that, since no barrier or rate of breaking is calculated, and attachment happens only at the molecule's resonances, which aren't calculated either. A negative threshold means that the step gives out energy. To break a bond into neutrals or an ion pair, an electron usually has to excite the molecule first, which can take several eV more than the energy given. Only the breaks that are listed were calculated, and another, such as one within a ligand or the loss of H2 or HX, may need less.", "breaks": [{"parts": [{"species": "WMe", "name": "methyltungsten", "spins": {"WMe": "sextet", "WMe⁺": "quintet", "WMe⁻": "quintet"}, "in_ωB97M-V_eV": {"adiabatic ionisation energy": 7.29, "adiabatic electron affinity": 0.91}}, {"species": "O", "name": "oxygen atom", "spins": {"O": "triplet", "O⁺": "quartet", "O⁻": "doublet"}, "in_ωB97M-V_eV": {"adiabatic ionisation energy": 13.79, "adiabatic electron affinity": 1.47}}], "thresholds": [{"bond dissociation energy at 0 K": "W(O)Me → WMe + O", "eV": {"ωB97M-V": 7.27, "PBE0-D3(BJ)": 7.08, "r²SCAN-D4": 7.38, "B2GP-PLYP-D3(BJ)": 7.51, "CCSD(T)": 7.34}, "agreement": "They agree on its sign, and span 0.43 eV (6% of ωB97M-V's).", "of_which_eV": {"zero-point": -0.08, "spin–orbit": 0.11}}, {"dissociative ionisation": "e⁻ + W(O)Me → WMe⁺ + O + 2 e⁻", "eV": {"ωB97M-V": 14.56, "PBE0-D3(BJ)": 14.46, "r²SCAN-D4": 14.78, "B2GP-PLYP-D3(BJ)": 14.76, "CCSD(T)": 14.68}, "agreement": "They agree on its sign, and span 0.32 eV (2% of ωB97M-V's).", "of_which_eV": {"zero-point": -0.11, "spin–orbit": 0.03}, "dissociation_energy_of_W(O)Me⁺_into_these_in_ωB97M-V_eV": 6.99}, {"dissociative ionisation": "e⁻ + W(O)Me → WMe + O⁺ + 2 e⁻", "eV": {"ωB97M-V": 21.06, "PBE0-D3(BJ)": 20.91, "r²SCAN-D4": 21.07, "B2GP-PLYP-D3(BJ)": 21.16, "CCSD(T)": 20.84}, "agreement": "They agree on its sign, and span 0.32 eV (2% of ωB97M-V's).", "of_which_eV": {"zero-point": -0.08, "spin–orbit": 0.11}, "dissociation_energy_of_W(O)Me⁺_into_these_in_ωB97M-V_eV": 13.49}, {"dissociative attachment": "e⁻ + W(O)Me → WMe⁻ + O", "eV": {"ωB97M-V": 6.35, "PBE0-D3(BJ)": 6.45, "r²SCAN-D4": 6.77, "B2GP-PLYP-D3(BJ)": 6.74, "CCSD(T)": 6.4}, "agreement": "They agree on its sign, and span 0.42 eV (7% of ωB97M-V's).", "of_which_eV": {"zero-point": -0.11, "spin–orbit": 0.08}, "dissociation_energy_of_W(O)Me⁻_into_these_in_ωB97M-V_eV": 7.75}, {"dissociative attachment": "e⁻ + W(O)Me → WMe + O⁻", "eV": {"ωB97M-V": 5.8, "PBE0-D3(BJ)": 5.71, "r²SCAN-D4": 5.89, "B2GP-PLYP-D3(BJ)": 6.14, "CCSD(T)": 5.95}, "agreement": "They agree on its sign, and span 0.43 eV (7% of ωB97M-V's).", "of_which_eV": {"zero-point": -0.08, "spin–orbit": 0.11}, "dissociation_energy_of_W(O)Me⁻_into_these_in_ωB97M-V_eV": 7.2}, {"ion pair": "e⁻ + W(O)Me → WMe⁺ + O⁻ + e⁻", "eV": {"ωB97M-V": 13.09, "PBE0-D3(BJ)": 13.1, "r²SCAN-D4": 13.29, "B2GP-PLYP-D3(BJ)": 13.39, "CCSD(T)": 13.29}, "agreement": "They agree on its sign, and span 0.30 eV (2% of ωB97M-V's).", "of_which_eV": {"zero-point": -0.11, "spin–orbit": 0.03}}]}, {"parts": [{"species": "WO", "name": "tungsten monoxide", "spins": {"WO": "triplet", "WO⁺": "quartet", "WO⁻": "quartet"}, "in_ωB97M-V_eV": {"adiabatic ionisation energy": 8.07, "adiabatic electron affinity": 0.99}}, {"species": "CH3", "name": "methyl radical", "spins": {"CH3": "doublet", "CH3⁺": "singlet", "CH3⁻": "singlet"}, "in_ωB97M-V_eV": {"adiabatic ionisation energy": 9.74, "adiabatic electron affinity": 0.05}}], "thresholds": [{"bond dissociation energy at 0 K": "W(O)Me → WO + CH3", "eV": {"ωB97M-V": 2.66, "PBE0-D3(BJ)": 2.92, "r²SCAN-D4": 3.0, "B2GP-PLYP-D3(BJ)": 2.63, "CCSD(T)": 2.53}, "agreement": "They agree on its sign, and span 0.47 eV (18% of ωB97M-V's).", "of_which_eV": {"zero-point": -0.12, "spin–orbit": 0.01}}, {"dissociative ionisation": "e⁻ + W(O)Me → WO⁺ + CH3 + 2 e⁻", "eV": {"ωB97M-V": 10.74, "PBE0-D3(BJ)": 10.66, "r²SCAN-D4": 10.58, "B2GP-PLYP-D3(BJ)": 10.51, "CCSD(T)": 10.49}, "agreement": "They agree on its sign, and span 0.25 eV (2% of ωB97M-V's).", "of_which_eV": {"zero-point": -0.12, "spin–orbit": 0.05}, "dissociation_energy_of_W(O)Me⁺_into_these_in_ωB97M-V_eV": 3.17}, {"dissociative ionisation": "e⁻ + W(O)Me → WO + CH3⁺ + 2 e⁻", "eV": {"ωB97M-V": 12.4, "PBE0-D3(BJ)": 12.91, "r²SCAN-D4": 13.15, "B2GP-PLYP-D3(BJ)": 12.4, "CCSD(T)": 12.34}, "agreement": "They agree on its sign, and span 0.81 eV (7% of ωB97M-V's).", "of_which_eV": {"zero-point": -0.08, "spin–orbit": 0.01}, "dissociation_energy_of_W(O)Me⁺_into_these_in_ωB97M-V_eV": 4.83}, {"dissociative attachment": "e⁻ + W(O)Me → WO⁻ + CH3", "eV": {"ωB97M-V": 1.68, "PBE0-D3(BJ)": 1.87, "r²SCAN-D4": 1.83, "B2GP-PLYP-D3(BJ)": 1.79, "CCSD(T)": 1.6}, "agreement": "They agree on its sign, and span 0.27 eV (16% of ωB97M-V's).", "of_which_eV": {"zero-point": -0.13, "spin–orbit": -0.09}, "dissociation_energy_of_W(O)Me⁻_into_these_in_ωB97M-V_eV": 3.08}, {"dissociative attachment": "e⁻ + W(O)Me → WO + CH3⁻", "eV": {"ωB97M-V": 2.61, "PBE0-D3(BJ)": 2.99, "r²SCAN-D4": 3.13, "B2GP-PLYP-D3(BJ)": 2.68, "CCSD(T)": 2.48}, "agreement": "They agree on its sign, and span 0.65 eV (25% of ωB97M-V's).", "of_which_eV": {"zero-point": -0.15, "spin–orbit": 0.01}, "dissociation_energy_of_W(O)Me⁻_into_these_in_ωB97M-V_eV": 4.01}, {"ion pair": "e⁻ + W(O)Me → WO⁺ + CH3⁻ + e⁻", "eV": {"ωB97M-V": 10.68, "PBE0-D3(BJ)": 10.73, "r²SCAN-D4": 10.71, "B2GP-PLYP-D3(BJ)": 10.56, "CCSD(T)": 10.44}, "agreement": "They agree on its sign, and span 0.29 eV (3% of ωB97M-V's).", "of_which_eV": {"zero-point": -0.15, "spin–orbit": 0.05}}]}], "notes": ["In ωB97M-V the lowest dissociative ionisation here is e⁻ + W(O)Me → WO⁺ + CH3 + 2 e⁻, at 10.74 eV. It's the lowest in the other methods too.", "In ωB97M-V the lowest dissociative attachment here is e⁻ + W(O)Me → WO⁻ + CH3, at 1.68 eV. It's the lowest in the other methods too."]}, "structures": [{"species": "W(O)Me", "spin": "quartet", "⟨S²⟩_in_ωB97M-V": 3.77, "spins_relaxed": ["doublet", "quartet"], "electronic_energies_of_other_low_spins_over_this_one_eV": {"doublet": {"ωB97M-V": 0.17, "PBE0-D3(BJ)": 0.28, "r²SCAN-D4": 0.13, "B2GP-PLYP-D3(BJ)": 0.17, "note": "This is a mixture of spins (⟨S²⟩ is 1.06 in ωB97M-V), so the pure doublet's gap may differ much."}}, "starts_relaxed": {"by the learned potential": 34, "by DFT": 10}, "in_ωB97X-D3(BJ)": {"parts": [{"part": "W", "count": 1, "Hirshfeld_charge_e": 0.5, "Hirshfeld_spin": 2.9}, {"part": "O", "count": 1, "distances_Å": {"W–O": 1.688}, "Hirshfeld_charge_e": -0.35, "Hirshfeld_spin": 0.01}, {"part": "Me", "count": 1, "distances_Å": {"W–C": 2.136}, "Hirshfeld_charge_e": -0.15, "Hirshfeld_spin": 0.09}], "angles_degrees": {"C–W–O": [127]}, "zero_point_energy_eV": 1.005, "harmonic_wavenumbers_cm⁻¹": "114 177 482 489 613 1042 1220 1429 1435 3003 3063 3146", "atoms_Å": "W 0.000 0.000 0.000; O 0.699 -1.099 -1.073; C 0.419 0.183 2.087; H 0.774 1.204 2.297; H 1.156 -0.519 2.480; H -0.514 0.052 2.656"}}, {"species": "W(O)Me⁺", "spin": "triplet", "⟨S²⟩_in_ωB97M-V": 2.02, "spins_relaxed": ["singlet", "triplet", "quintet"], "electronic_energies_of_other_low_spins_over_this_one_eV": {"singlet": {"ωB97M-V": 0.29, "PBE0-D3(BJ)": 0.36, "r²SCAN-D4": 0.23, "B2GP-PLYP-D3(BJ)": 0.28, "note": "This is a mixture of spins (⟨S²⟩ is 0.96 in ωB97M-V), so the pure singlet's gap may differ much. It's probably about twice as large."}}, "starts_relaxed": {"by the learned potential": 48, "by DFT": 14}, "in_ωB97X-D3(BJ)": {"parts": [{"part": "W", "count": 1, "Hirshfeld_charge_e": 1.07, "Hirshfeld_spin": 2.0}, {"part": "O", "count": 1, "distances_Å": {"W–O": 1.64}, "Hirshfeld_charge_e": -0.16, "Hirshfeld_spin": -0.06}, {"part": "Me", "count": 1, "distances_Å": {"W–C": 2.062}, "Hirshfeld_charge_e": 0.09, "Hirshfeld_spin": 0.06}], "angles_degrees": {"C–W–O": [103]}, "zero_point_energy_eV": 1.028, "harmonic_wavenumbers_cm⁻¹": "28i 232 563 618 689 1154 1256 1385 1418 3009 3109 3157", "atoms_Å": "W 0.000 0.000 0.000; O 1.188 0.094 -1.126; C 1.013 0.242 1.780; H 1.712 1.081 1.746; H 1.547 -0.671 2.061; H 0.237 0.452 2.533"}}, {"species": "W(O)Me⁻", "spin": "triplet", "⟨S²⟩_in_ωB97M-V": 2.03, "spins_relaxed": ["singlet", "triplet", "quintet"], "electronic_energies_of_other_low_spins_over_this_one_eV": {"singlet": {"ωB97M-V": 0.33, "PBE0-D3(BJ)": 0.25, "r²SCAN-D4": 0.03, "B2GP-PLYP-D3(BJ)": 0.26, "note": "This is a mixture of spins (⟨S²⟩ is 0.98 in ωB97M-V), so the pure singlet's gap may differ much. It's probably about twice as large."}}, "starts_relaxed": {"by the learned potential": 48, "by DFT": 18}, "in_ωB97X-D3(BJ)": {"parts": [{"part": "W", "count": 1, "Hirshfeld_charge_e": -0.19, "Hirshfeld_spin": 1.99}, {"part": "O", "count": 1, "distances_Å": {"W–O": 1.715}, "Hirshfeld_charge_e": -0.46, "Hirshfeld_spin": -0.03}, {"part": "Me", "count": 1, "distances_Å": {"W–C": 2.162}, "Hirshfeld_charge_e": -0.35, "Hirshfeld_spin": 0.04}], "angles_degrees": {"C–W–O": [131]}, "zero_point_energy_eV": 0.972, "harmonic_wavenumbers_cm⁻¹": "90 138 412 414 559 980 1149 1431 1432 2952 3010 3110", "atoms_Å": "W 0.000 0.000 0.000; O 0.672 -1.300 -0.894; C -0.166 0.304 2.134; H 0.336 1.261 2.362; H 0.232 -0.465 2.803; H -1.239 0.441 2.358"}}], "notes_on_the_results": {"doubts": ["CCSD(T) is unsure, since its triples move it by 0.63 eV for e⁻ + W(O)Me → WMe + O⁺ + 2 e⁻.", "The methods disagree on the spin of WO: the singlet is lower in r²SCAN-D4, by up to 0.03 eV. The relaxed WO is taken as the triplet in every method."]}, "run_times": ["search over shapes, conformers and spins, with the learned potential OrbMol-v2, 2 runs (5 to 6 atoms): 18 to 19 s each on 4 vCPUs (AMD EPYC).", "ωB97X-D3(BJ) relaxations of a neutral species, with its vibrations, and its single points in four functionals and with spin–orbit coupling, and its ions at that structure, its Hartree–Fock orbitals and its dipole in small fields, in PySCF, 5 runs (1 to 6 atoms): 35 to 888 s each on 4 vCPUs (AMD EPYC).", "CCSD(T) in a quadruple-zeta basis, in PySCF, 9 runs (5 to 6 atoms): 80 to 308 s each on 8 vCPUs (AMD EPYC, Intel Xeon).", "search over the ions' shapes, conformers and spins, with the learned potential OrbMol-v2, 3 runs (4 to 6 atoms): 24 to 37 s each on 4 vCPUs (AMD EPYC).", "ωB97X-D3(BJ) relaxations of a cation, with its vibrations, and its single points in four functionals and with spin–orbit coupling, in PySCF, 5 runs (1 to 6 atoms): 7 to 845 s each on 4 vCPUs (AMD EPYC, Intel Xeon).", "ωB97X-D3(BJ) relaxations of an anion, with its vibrations, and its single points in four functionals and with spin–orbit coupling, in PySCF, 5 runs (1 to 6 atoms): 10 to 1,049 s each on 4 vCPUs (AMD EPYC, Intel Xeon).", "CCSD(T) in a quadruple-zeta basis, in PySCF, 9 runs (1 to 4 atoms): 5 to 152 s each on 4 vCPUs (AMD EPYC)."]}